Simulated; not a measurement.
{"formula": "Ag2MgGeO4", "space_group": "I-4", "property": "point defect", "of": {"defect": "Sb on Ge's site"}, "method": {"name": "r²SCAN supercell at one k-point, searched from several starting structures in PBEsol, relaxed in VASP, given its energies by single points in our DFT code, corrected for its size, and set against HSE06's band edges", "program": "VASP 6.6.1 for the supercells' structures, with our DFT code for their energies, our DFT code for the band edges and the permittivity, and pydefect 0.10.1 for the correction", "known_error": "Twenty donors' levels were 0.15 eV from measured ones on average, but the seven deeper than 0.1 eV were 0.4 off and the worst 1.4; formation energies were 0.5 eV off for Schottky and Frenkel pairs, nearly all in halides, and a like calculation of neutral oxygen vacancies was 0.8 eV off. All those tests but the oxygen vacancies' had VASP's energies for the supercells, and not our DFT code's. The cells weren't relaxed again in our DFT code, which would usually change the energies only slightly."}, "notes": ["Charges from +1 to −1 were calculated, in a supercell of 64 atoms whose images lie 10.1 Å apart. There, at one mean-value k-point, away from Γ, VASP relaxed eight defect structures with PBEsol, and then, with r²SCAN, the best at each charge that the defect held. A relaxation stops, often at its first step in the second functional, once it is predicted to gain under 4 meV more in the first or 8 meV in the second, and that gain is counted. One that runs out of steps may have up to 50 meV left. The size correction (after Kumagai and Oba) uses a static permittivity of 8.4 to 12.4 by axis.", "Only the nearest neighbours are listed, so longer bonds may be left out.", "The remaining notes are on the crystal's structure and ground state.", "r²SCAN puts Cu's and Ag's filled d levels too high, so such a compound's gap is typically 0.8 to 1.5 eV too narrow, and can close."], "caution": "Some of these results are doubtful; see the notes after them.", "structure": {"cell": {"a": 5.054, "c": 8.599}, "sites": [["Ag", "2a", 0, 0, 0], ["Ag", "2c", 0, 0.5, 0.25], ["Mg", "2b", 0, 0, 0.5], ["Ge", "2d", 0, 0.5, 0.75], ["O", "8g", 0.1624, 0.2665, 0.6324]], "relaxed_in": "r²SCAN", "starting_structure": "a calculated one from the Alexandria database"}, "values": {"host_band_gap_eV": 1.98, "stable_charges": [1, 0], "transition_levels": [{"charges": "+1/0", "above_valence_band_eV": 1.93, "below_conduction_band_eV": 0.05, "kind": "shallow donor"}], "formation_energy_with_fermi_level_at_valence_band_top_eV": {"+1": 0.71, "0": 2.65, "-1": 5.25}, "formation_energy_with_fermi_level_in_mid_gap_eV": 1.7, "growth_for_these_energies": {"chemical_potentials_from_elements_at_0_K_eV": {"Sb": -5.43, "Ge": -4.87}, "in_equilibrium_with": ["the phases into which the crystal would decompose, in its place", "solid Ag₄GeO₄ (structure by analogy)", "solid Mg₂GeO₄ from the Materials Project", "solid Ag₅GeO₄ from the Materials Project", "solid MgGeO₃ from the Materials Project", "solid Ag₃Mg₂SbO₆ (structure by analogy)"]}}, "ground_state": {"method": "r²SCAN", "program": "our DFT code", "energy_above_hull_meV_per_atom": 42, "magnetic_order": "none"}, "notes_on_the_results": {"notes": ["Aligned by the mean electrostatic potential, HSE06's valence-band top lies 0.87 eV below r²SCAN's, and its conduction-band bottom 0.34 eV above r²SCAN's, whose gap is 0.78 eV with the supercell's settings. Unless it is said below, a deep level stays put while those edges move, so its depth changes by that edge's shift.", "The formation energies and levels are from single points in our DFT code with r²SCAN, at the same k-point, on the structures that VASP relaxed: the perfect cell's and the defect's at charges of +1, 0 and −1. The elements' energies are our DFT code's too, as the chemical potentials are. The structures, the spins, the orbitals that decide which states count and the band masses are VASP's. So are r²SCAN's own gap and band edges above.", "The level (+1/0) is shallow: no deeper state of its electron was found by a search that began in PBEsol, and a hydrogen-like model with a calculated band mass of 0.31 free-electron masses binds it by roughly 0.047 eV. No negative state was found to be stable in the gap (though the crossing (+1/−1) lies only 0.29 eV inside the conduction band).", "At a charge of +1, it has 4 O at 1.89 Å, where Ge had 4 O at 1.76 Å.", "At a charge of −1 it or the atoms near it can rearrange, but the best such structure that was found misses being stable by 0.63 eV where it comes nearest: it has 4 O at 1.95 to 1.99 Å, where Ge had 4 O at 1.76 Å, and lies 0.5 Å off the site, and one O atom has moved 0.9 Å off its site.", "By these energies the crystal can't form from O₂ at 1000 K and 1 bar (−1.10 eV for O), so, of the growths that its competing phases allow, the one that needs the least of that gas is taken, whether or not it is the best. These energies put the crystal 42 meV per atom above its competing phases of other formulas, so it is taken as level with them, which narrows the chemical potentials' range or fixes them.", "At a charge of −1 the extra electrons spread widely from each of the search's usual starting structures that settled in PBEsol, whose conduction band lies too low. So two distorted starting structures were relaxed again at a k-point where that band lies 0.96 eV higher. The lowest structure that kept those electrons localised was relaxed in r²SCAN at the usual k-point, and kept them there too."]}, "run_times": {"this_property": ["Our DFT code, r²SCAN single point, 5 runs: from 3 s (8 atoms, 75 k-points) to 78 s (64 atoms, 1 k-point, spin-polarised) on 4 vCPUs, summing to 2.6 min.", "Our DFT code, HSE06 single point with band energies (8 atoms, 128 k-points, bands at 1 k-point): 35 s on 16 vCPUs (Intel Xeon).", "Our DFT code, r²SCAN single point with band energies (8 atoms, 6×6×6 k-mesh, bands at 4 k-points): 6 s on 4 vCPUs (Intel Xeon 6975P-C).", "Our DFT code, r²SCAN DFPT Γ-point phonons, permittivity and Born charges with their ground state (8 atoms, 6×6×6 k-mesh, further k-points of its own for the field's response): 1.9 min on 4 vCPUs (AMD EPYC 9R45).", "pydefect, finite-size charge corrections, 8 runs: 2 to 3 s each on 4 vCPUs (AMD EPYC), summing to 17 s.", "Its runs, timed or not, include those on the perfect crystal, and any on an element, but not those behind its hull of competing phases."]}}